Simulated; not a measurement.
{"formula": "NaTi2(PO4)3", "space_group": "R-3c", "property": "dielectric response", "method": {"name": "r²SCAN perturbation theory, at 0 K", "program": "dft", "known_error": "In our tests against measurements, in r²SCAN, electronic permittivities under 5, in transition metals' compounds, were typically 10% off (4 crystals), and static ones under 20 were 4% off (85, mostly measured at room temperature)."}, "notes": ["The indices and the reflectance, at normal incidence, hold well below the gap and above the vibrations, and the polarisability is by Clausius and Mossotti's relation. A single permittivity is a mean over directions, and the single index and the reflectance follow from the mean electronic permittivity. The principal indices are listed lowest first, and the birefringence is their spread.", "Tensors have x along a and y in the plane of a and b, and a Born tensor is that of the atom at its site's listed position, with a row for each direction of the field. An element's sites are numbered in the structure's order.", "The listed frequencies are harmonic, at Γ and transverse, with each degenerate set given once. Stability away from Γ wasn't calculated.", "The remaining notes are on the crystal's structure and ground state.", "The gap in r²SCAN is typically 20 to 30% too narrow, by our tests."], "caution": "The crystal's structure or ground state is in some doubt; see the notes after the results.", "values": {"static_permittivity": 13.6, "electronic_permittivity": 3.52, "ionic_permittivity": 10.1, "refractive_index": 1.88, "principal_refractive_indices": [1.867, 1.882, 1.882], "birefringence": 0.015, "reflectance_below_the_gap": 0.093, "electronic_polarisability_Å3_per_formula_unit": 24.9, "static_permittivity_tensor": [[13.6, 0, 0], [0, 13.6, 0], [0, 0, 13.7]], "electronic_permittivity_tensor": [[3.54, 0, 0], [0, 3.54, 0], [0, 0, 3.49]], "born_charges_e": [{"site": "Na", "mean": 1.17, "tensor": [[1.05, 0.06, 0], [-0.06, 1.05, 0], [0, 0, 1.4]]}, {"site": "Ti", "mean": 6.03, "tensor": [[6.01, -0.01, 0], [0.01, 6.01, 0], [0, 0, 6.08]]}, {"site": "P", "mean": 4.75, "tensor": [[5.35, 0, 0], [0, 4.53, -0.21], [0, -1.46, 4.36]]}, {"site": "O1", "mean": -2.23, "tensor": [[-1.56, 0.8, 0.78], [0.84, -2.57, -1.45], [0.64, -1.41, -2.56]]}, {"site": "O2", "mean": -2.35, "tensor": [[-1.53, 0.85, 0.4], [1.0, -3.64, -1.01], [0.67, -1.29, -1.88]]}], "infrared_active_frequencies_cm-1": [102, 115, 121, 146, 179, 187, 231, 236, 278, 283, 295, 298, 319, 331, 366, 423, 537, 556, 570, 629, 663, 984, 993, 1005, 1012, 1057, 1210], "permittivity_that_each_adds": [0.02, 0.0, 0.31, 0.01, 0.01, 0.39, 0.04, 0.68, 0.93, 0.0, 0.39, 0.79, 1.85, 3.25, 0.01, 0.03, 0.0, 0.05, 0.01, 0.06, 0.0, 0.17, 0.47, 0.32, 0.25, 0.0, 0.02], "other_optical_frequencies_cm-1": [58, 70, 151, 161, 162, 164, 177, 196, 198, 216, 224, 230, 274, 279, 291, 304, 336, 350, 365, 372, 427, 427, 435, 438, 451, 485, 539, 550, 566, 586, 595, 638, 681, 986, 993, 1007, 1014, 1029, 1063, 1067, 1089, 1216, 1217], "highest_polar_longitudinal_frequency_cm-1": 1247}, "structure": {"cell": {"a": 8.541, "c": 21.722}, "sites": [["Na", "6b", 0, 0, 0], ["Ti", "12c", 0, 0, 0.1441], ["P", "18e", 0.2877, 0, 0.25], ["O", "36f", 0.0187, 0.1952, 0.1923], ["O", "36f", 0.0269, 0.1914, 0.913]], "relaxed_in": "r²SCAN", "starting_structure": "a calculated one from the Materials Project"}, "ground_state": {"method": "r²SCAN", "program": "dft", "energy_above_hull_meV_per_atom": 0, "magnetic_order": "none"}, "notes_on_the_results": {"notes": ["Of the 10.1 that the ions add to the mean permittivity, 3.25 comes from the vibration at 331 cm⁻¹ (kinetic energy 49% O and 48% Ti), 1.85 from that at 319 cm⁻¹ (70% O and 28% Ti) and 0.93 from that at 278 cm⁻¹ (74% O and 16% P). The lowest vibration that adds 0.1 or more is at 121 cm⁻¹ (90% Na), and adds 0.31. The polar vibrations' mean frequency, weighted by what each adds and taken over inverse squares, is 288 cm⁻¹.", "The lowest optical vibration's kinetic energy is 100% O, and the highest one's 67% O and 33% P.", "The structure's symmetry forbids piezoelectricity.", "The remaining notes are on the crystal's structure and ground state.", "Learned potentials relaxed some other structures of this formula and put them higher, and DFT didn't calculate them, so one may still be lower."]}, "run_times": {"this_property": ["r²SCAN DFPT Γ-point phonons, permittivity and Born charges with their ground state (36 atoms, 3×3×3 k-mesh, further k-points of its own for the field's response): 3.2 min on 4 vCPUs (Intel Xeon 6975P-C)."]}}